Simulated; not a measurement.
{"formula": "Rb2Hg2PdCl8", "space_group": "C2/m", "property": "effective masses", "method": {"name": "r²SCAN+rVV10 without spin–orbit coupling or phonons, as the bare bands' conductivity masses, averaged over each edge's carriers at 300 K", "program": "The DFT code and BoltzTraP2 26.3.1"}, "notes": ["A carrier's mass is the harmonic mean over directions.", "The distance to the next band is the least at one k-point, among the states within 0.1 eV of the edge.", "Spin–orbit coupling on its heavy atoms can change the masses markedly.", "Values are capped at 50 mₑ. A heavier mass is only rough, and the interpolation's noise can make it far too light.", "Coordinates of k are in the reciprocal axes of the conventional cell.", "The remaining notes are on the crystal's structure and ground state.", "In our tests on compounds of Rh, Ir, Pd, Pt or Au with oxygen or a halogen, the gap in r²SCAN+rVV10 was typically 30 to 50% narrower than HSE06's, which may itself be too wide."], "caution": "Some of these results are doubtful; see the notes after them.", "structure": {"cell": {"a": 11.426, "b": 6.698, "c": 9.665, "beta": 109.36}, "sites": [["Rb", "4i", 0.3969, 0, 0.172], ["Hg", "4i", 0.1335, 0, 0.4015], ["Pd", "2a", 0, 0, 0], ["Cl", "4i", 0.0844, 0, 0.6937], ["Cl", "4i", 0.3503, 0, 0.5051], ["Cl", "8j", 0.1341, 0.2412, 0.1361]], "relaxed_in": "r²SCAN+rVV10", "starting_structure": "a calculated one from the Materials Project"}, "values": {"electron_mass_mₑ": 2.6, "electron_masses_by_direction_mₑ": {"along b": 0.91, "at 3° from the normal to the bc plane": 14, "at 3° from c": "over 50"}, "electron_density_of_states_mass_mₑ": 7.0, "effective_density_of_conduction_states_at_300_K_per_cm3": 4.7e+20, "conduction_bottom_at": "near k = (0.03, 0.48, 0.38)", "distance_to_the_next_conduction_band_eV": 0.73, "hole_mass_mₑ": 8.7, "hole_masses_by_direction_mₑ": {"at 2° from c": 4.9, "along b": 8.9, "at 2° from the normal to the bc plane": 34}, "hole_density_of_states_mass_mₑ": 8.9, "effective_density_of_valence_states_at_300_K_per_cm3": 6.7e+20, "valence_top_at": "zone-boundary point k = (0.5, 0.5, 0)", "distance_to_the_next_valence_band_eV": 0.05}, "ground_state": {"method": "r²SCAN+rVV10", "program": "dft", "energy_above_hull_meV_per_atom": 0, "magnetic_order": "none"}, "notes_on_the_results": {"notes": ["Electrons, whose edge lies at a point near k = (0.03, 0.48, 0.38): 0.91 mₑ along b, 13.8 at 3° from the normal to the bc plane and 240 at 3° from c, with a harmonic mean of 2.55. Their density-of-states mass, with all bands and valleys, is 7.05 mₑ. At the edge's own wavevector, the next band lies 1.07 eV higher. Among the states within 0.1 eV of the edge, that vertical distance falls to about 0.73 eV."], "on_the_method": {"known_error": "We have no test on bands as narrow as its holes', whose masses depend strongly on the functional, and whose real carriers often hop as small polarons."}}, "run_times": {"this_property": ["r²SCAN+rVV10 single point with band energies, 5 runs (13 atoms, 30 k-points): from 7 s (bands at 55 k-points) to 27 s (bands at 320 k-points) on 16 vCPUs (AMD EPYC), summing to 95 s.", "r²SCAN+rVV10 single point with band energies (13 atoms, 30 k-points, bands at 1 k-point): 18 s on 4 vCPUs (AMD EPYC).", "BoltzTraP2, band interpolation and Boltzmann transport (13 atoms, 6 bands, 482 irreducible k-points): 5 s on 4 vCPUs (AMD EPYC).", "Together these used 27 vCPU-minutes."]}}